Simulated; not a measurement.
{"formula": "Nb(S2)(P2S6)", "space_group": "Cmce", "property": "infrared spectrum", "method": {"name": "r²SCAN+rVV10, from the harmonic vibrations at Γ and the Born charges, with the response to a field in r²SCAN", "program": "dft", "known_error": "In our tests of r²SCAN on 200 measured infrared and Raman lines of 41 crystals, half of the frequencies were within 1.6% and nine in ten within 7%, soft ones worst, but no intensity was compared with a measurement."}, "notes": ["By symmetry, the optical modes are 17Ag + 16B1g + 16B2g + 17B3g, seen in Raman spectra alone; 17B1u + 17B2u + 14B3u, seen in infrared spectra alone; and 15Au, seen in neither.", "Only a few kinds of bond are examined in naming a mode's motion, so it may also stretch others.", "The lines are at their harmonic, transverse frequencies. Stability away from Γ wasn't calculated. Intensities are areas, averaged over directions and for a mole of the formula as it's written. A relative one has the largest as 100, and is null where symmetry forbids the line. Brackets give the direction of the field that is absorbed. Only the main shares of the kinetic energy are given.", "The remaining notes are on the crystal's structure and ground state.", "A real form can lie above another if it is made at high pressure or temperature. DFT can also misrank two forms, as r²SCAN puts rutile above anatase, and hcp Co above bcc.", "The gap in r²SCAN+rVV10 is typically 20 to 30% too narrow, by our tests."], "values": {"infrared_active_lines": 48, "strongest_line_cm-1": 564, "its_intensity_km_per_mol": 958, "total_intensity_km_per_mol": 3149, "highest_polar_longitudinal_frequency_cm-1": 637, "lines": [{"frequency_cm-1": 24, "symmetry": "B1u (∥ c)", "relative_intensity": 0, "raman_active": false, "kinetic_energy": "S 77%"}, {"frequency_cm-1": 34, "symmetry": "B1u (∥ c)", "relative_intensity": 0, "raman_active": false, "kinetic_energy": "S 64%, Nb 20%, P 16%", "motion": "shifts P₂S₆ groups"}, {"frequency_cm-1": 41, "symmetry": "Au", "relative_intensity": null, "raman_active": false, "kinetic_energy": "S 60%, Nb 25%", "motion": "shifts P₂S₆ groups"}, {"frequency_cm-1": 44, "symmetry": "B2u (∥ b)", "relative_intensity": 0, "raman_active": false, "kinetic_energy": "S 63%, Nb 30%"}, {"frequency_cm-1": 45, "symmetry": "B1g", "relative_intensity": null, "raman_active": true, "kinetic_energy": "S 78%", "motion": "turns P₂S₆ groups"}, {"frequency_cm-1": 54, "symmetry": "B2u (∥ b)", "relative_intensity": 0, "raman_active": false, "kinetic_energy": "S 71%, P 20%", "motion": "shifts P₂S₆ groups"}, {"frequency_cm-1": 56, "symmetry": "B3g", "relative_intensity": null, "raman_active": true, "kinetic_energy": "S 96%", "motion": "turns P₂S₆ groups"}, {"frequency_cm-1": 57, "symmetry": "B3u (∥ a)", "relative_intensity": 0, "raman_active": false, "kinetic_energy": "S 79%, P 21%", "motion": "shifts P₂S₆ groups"}, {"frequency_cm-1": 62, "symmetry": "B2g", "relative_intensity": null, "raman_active": true, "kinetic_energy": "S 78%", "motion": "turns P₂S₆ groups"}, {"frequency_cm-1": 74, "symmetry": "Ag", "relative_intensity": null, "raman_active": true, "kinetic_energy": "S 96%"}, {"frequency_cm-1": 81, "symmetry": "B1u (∥ c)", "relative_intensity": 0, "raman_active": false, "kinetic_energy": "S 69%, P 17%"}, {"frequency_cm-1": 83, "symmetry": "B1g", "relative_intensity": null, "raman_active": true, "kinetic_energy": "S 99%", "motion": "turns P₂S₆ groups"}, {"frequency_cm-1": 85, "symmetry": "Au", "relative_intensity": null, "raman_active": false, "kinetic_energy": "S 75%, P 25%", "motion": "shifts P₂S₆ groups"}, {"frequency_cm-1": 91, "symmetry": "B1g", "relative_intensity": null, "raman_active": true, "kinetic_energy": "S 66%, Nb 22%"}, {"frequency_cm-1": 93, "symmetry": "B2u (∥ b)", "relative_intensity": 0, "raman_active": false, "kinetic_energy": "S 76%, P 20%", "motion": "shifts P₂S₆ groups"}, {"frequency_cm-1": 100, "symmetry": "B2g", "relative_intensity": null, "raman_active": true, "kinetic_energy": "S 59%, Nb 28%"}, {"frequency_cm-1": 102, "symmetry": "B3g", "relative_intensity": null, "raman_active": true, "kinetic_energy": "S 96%"}, {"frequency_cm-1": 104, "symmetry": "B3u (∥ a)", "relative_intensity": 0, "raman_active": false, "kinetic_energy": "S 62%, P 32%", "motion": "shifts P₂S₆ groups"}, {"frequency_cm-1": 109, "symmetry": "Au", "relative_intensity": null, "raman_active": false, "kinetic_energy": "S 63%, P 32%", "motion": "shifts P₂S₆ groups"}, {"frequency_cm-1": 112, "symmetry": "B2g", "relative_intensity": null, "raman_active": true, "kinetic_energy": "S 99%", "motion": "turns P₂S₆ groups"}, {"frequency_cm-1": 122, "symmetry": "Ag", "relative_intensity": null, "raman_active": true, "kinetic_energy": "S 96%", "motion": "turns P₂S₆ groups"}, {"frequency_cm-1": 126, "symmetry": "B3g", "relative_intensity": null, "raman_active": true, "kinetic_energy": "S 82%, P 18%", "motion": "turns P₂S₆ groups"}, {"frequency_cm-1": 127, "symmetry": "B1u (∥ c)", "relative_intensity": 0, "raman_active": false, "kinetic_energy": "S 91%", "motion": "bends P₂S₆ groups"}, {"frequency_cm-1": 132, "symmetry": "B3u (∥ a)", "relative_intensity": 0, "raman_active": false, "kinetic_energy": "S 99%", "motion": "bends P₂S₆ groups"}, {"frequency_cm-1": 136, "symmetry": "B2u (∥ b)", "relative_intensity": 0, "raman_active": false, "kinetic_energy": "S 85%"}, {"frequency_cm-1": 137, "symmetry": "Ag", "relative_intensity": null, "raman_active": true, "kinetic_energy": "S 82%, P 17%", "motion": "turns P₂S₆ groups"}, {"frequency_cm-1": 137, "symmetry": "Au", "relative_intensity": null, "raman_active": false, "kinetic_energy": "S 100%", "motion": "bends P₂S₆ groups"}, {"frequency_cm-1": 147, "symmetry": "B3g", "relative_intensity": null, "raman_active": true, "kinetic_energy": "S 92%"}, {"frequency_cm-1": 147, "symmetry": "B1g", "relative_intensity": null, "raman_active": true, "kinetic_energy": "S 94%", "motion": "bends P₂S₆ groups"}, {"frequency_cm-1": 152, "symmetry": "B2g", "relative_intensity": null, "raman_active": true, "kinetic_energy": "S 99%", "motion": "bends P₂S₆ groups"}, {"frequency_cm-1": 154, "symmetry": "B1g", "relative_intensity": null, "raman_active": true, "kinetic_energy": "S 60%, Nb 32%"}, {"frequency_cm-1": 155, "symmetry": "Ag", "relative_intensity": null, "raman_active": true, "kinetic_energy": "S 89%"}, {"frequency_cm-1": 155, "symmetry": "B2u (∥ b)", "relative_intensity": 0, "raman_active": false, "kinetic_energy": "S 90%"}, {"frequency_cm-1": 157, "symmetry": "B2g", "relative_intensity": null, "raman_active": true, "kinetic_energy": "S 62%, Nb 28%"}, {"frequency_cm-1": 157, "symmetry": "B1u (∥ c)", "relative_intensity": 0, "raman_active": false, "kinetic_energy": "S 80%, Nb 16%"}, {"frequency_cm-1": 160, "symmetry": "B1u (∥ c)", "relative_intensity": 0, "raman_active": false, "kinetic_energy": "S 74%"}, {"frequency_cm-1": 162, "symmetry": "B2u (∥ b)", "relative_intensity": 0, "raman_active": false, "kinetic_energy": "S 62%, Nb 25%"}, {"frequency_cm-1": 166, "symmetry": "Ag", "relative_intensity": null, "raman_active": true, "kinetic_energy": "S 80%, P 19%", "motion": "bends P₂S₆ groups"}, {"frequency_cm-1": 167, "symmetry": "B3g", "relative_intensity": null, "raman_active": true, "kinetic_energy": "S 78%, P 18%"}, {"frequency_cm-1": 175, "symmetry": "B3u (∥ a)", "relative_intensity": 0, "raman_active": false, "kinetic_energy": "S 72%, P 16%"}, {"frequency_cm-1": 177, "symmetry": "Au", "relative_intensity": null, "raman_active": false, "kinetic_energy": "S 64%, P 20%, Nb 17%"}, {"frequency_cm-1": 180, "symmetry": "B3u (∥ a)", "relative_intensity": 0, "raman_active": false, "kinetic_energy": "S 79%"}, {"frequency_cm-1": 181, "symmetry": "B2g", "relative_intensity": null, "raman_active": true, "kinetic_energy": "S 61%, P 23%, Nb 16%"}, {"frequency_cm-1": 182, "symmetry": "B1g", "relative_intensity": null, "raman_active": true, "kinetic_energy": "S 63%, P 22%, Nb 16%"}, {"frequency_cm-1": 183, "symmetry": "B2u (∥ b)", "relative_intensity": 3, "raman_active": false, "kinetic_energy": "S 91%", "motion": "bends P₂S₆ groups"}, {"frequency_cm-1": 184, "symmetry": "B1u (∥ c)", "relative_intensity": 0, "raman_active": false, "kinetic_energy": "S 87%", "motion": "bends P₂S₆ groups"}, {"frequency_cm-1": 185, "symmetry": "Au", "relative_intensity": null, "raman_active": false, "kinetic_energy": "S 93%", "motion": "bends P₂S₆ groups"}, {"frequency_cm-1": 194, "symmetry": "Au", "relative_intensity": null, "raman_active": false, "kinetic_energy": "S 92%", "motion": "bends P₂S₆ groups"}, {"frequency_cm-1": 197, "symmetry": "B1u (∥ c)", "relative_intensity": 0, "raman_active": false, "kinetic_energy": "S 77%", "motion": "bends P₂S₆ groups"}, {"frequency_cm-1": 197, "symmetry": "B3u (∥ a)", "relative_intensity": 0, "raman_active": false, "kinetic_energy": "S 94%", "motion": "bends P₂S₆ groups"}, {"frequency_cm-1": 202, "symmetry": "B3g", "relative_intensity": null, "raman_active": true, "kinetic_energy": "S 68%, Nb 22%", "motion": "bends P₂S₆ groups"}, {"frequency_cm-1": 202, "symmetry": "B2u (∥ b)", "relative_intensity": 0, "raman_active": false, "kinetic_energy": "S 79%", "motion": "bends P₂S₆ groups"}, {"frequency_cm-1": 205, "symmetry": "Ag", "relative_intensity": null, "raman_active": true, "kinetic_energy": "S 65%, Nb 26%"}, {"frequency_cm-1": 219, "symmetry": "B1g", "relative_intensity": null, "raman_active": true, "kinetic_energy": "S 93%", "motion": "bends P₂S₆ groups"}, {"frequency_cm-1": 227, "symmetry": "B2g", "relative_intensity": null, "raman_active": true, "kinetic_energy": "S 85%", "motion": "bends P₂S₆ groups"}, {"frequency_cm-1": 232, "symmetry": "B1g", "relative_intensity": null, "raman_active": true, "kinetic_energy": "S 71%, P 29%", "motion": "bends P₂S₆ groups"}, {"frequency_cm-1": 233, "symmetry": "B2g", "relative_intensity": null, "raman_active": true, "kinetic_energy": "S 81%, P 19%", "motion": "bends P₂S₆ groups"}, {"frequency_cm-1": 233, "symmetry": "B3u (∥ a)", "relative_intensity": 0, "raman_active": false, "kinetic_energy": "S 98%", "motion": "turns S₂ groups"}, {"frequency_cm-1": 233, "symmetry": "Au", "relative_intensity": null, "raman_active": false, "kinetic_energy": "S 99%", "motion": "turns S₂ groups"}, {"frequency_cm-1": 233, "symmetry": "B3g", "relative_intensity": null, "raman_active": true, "kinetic_energy": "S 74%, P 25%", "motion": "bends P₂S₆ groups"}, {"frequency_cm-1": 233, "symmetry": "Ag", "relative_intensity": null, "raman_active": true, "kinetic_energy": "S 74%, P 25%", "motion": "bends P₂S₆ groups"}, {"frequency_cm-1": 238, "symmetry": "B2g", "relative_intensity": null, "raman_active": true, "kinetic_energy": "S 93%"}, {"frequency_cm-1": 240, "symmetry": "B1g", "relative_intensity": null, "raman_active": true, "kinetic_energy": "S 93%"}, {"frequency_cm-1": 244, "symmetry": "Ag", "relative_intensity": null, "raman_active": true, "kinetic_energy": "S 95%", "motion": "bends P₂S₆ groups"}, {"frequency_cm-1": 246, "symmetry": "B3g", "relative_intensity": null, "raman_active": true, "kinetic_energy": "S 91%", "motion": "bends P₂S₆ groups"}, {"frequency_cm-1": 251, "symmetry": "B1u (∥ c)", "relative_intensity": 0, "raman_active": false, "kinetic_energy": "S 92%", "motion": "bends P₂S₆ groups"}, {"frequency_cm-1": 252, "symmetry": "B3u (∥ a)", "relative_intensity": 4, "raman_active": false, "kinetic_energy": "S 94%", "motion": "bends P₂S₆ groups"}, {"frequency_cm-1": 260, "symmetry": "B2u (∥ b)", "relative_intensity": 8, "raman_active": false, "kinetic_energy": "S 92%", "motion": "bends P₂S₆ groups"}, {"frequency_cm-1": 261, "symmetry": "Au", "relative_intensity": null, "raman_active": false, "kinetic_energy": "S 95%", "motion": "bends P₂S₆ groups"}, {"frequency_cm-1": 273, "symmetry": "B2u (∥ b)", "relative_intensity": 7, "raman_active": false, "kinetic_energy": "S 94%", "motion": "bends P₂S₆ groups"}, {"frequency_cm-1": 274, "symmetry": "B1u (∥ c)", "relative_intensity": 0, "raman_active": false, "kinetic_energy": "S 92%", "motion": "bends P₂S₆ groups"}, {"frequency_cm-1": 280, "symmetry": "B3g", "relative_intensity": null, "raman_active": true, "kinetic_energy": "S 86%", "motion": "stretches Nb–S"}, {"frequency_cm-1": 280, "symmetry": "Ag", "relative_intensity": null, "raman_active": true, "kinetic_energy": "S 85%", "motion": "stretches Nb–S"}, {"frequency_cm-1": 287, "symmetry": "Au", "relative_intensity": null, "raman_active": false, "kinetic_energy": "S 94%", "motion": "bends P₂S₆ groups"}, {"frequency_cm-1": 288, "symmetry": "B3u (∥ a)", "relative_intensity": 20, "raman_active": false, "kinetic_energy": "S 94%", "motion": "bends P₂S₆ groups"}, {"frequency_cm-1": 290, "symmetry": "Ag", "relative_intensity": null, "raman_active": true, "kinetic_energy": "S 99%", "motion": "turns S₂ groups"}, {"frequency_cm-1": 291, "symmetry": "B3g", "relative_intensity": null, "raman_active": true, "kinetic_energy": "S 99%", "motion": "turns S₂ groups"}, {"frequency_cm-1": 302, "symmetry": "B3u (∥ a)", "relative_intensity": 11, "raman_active": false, "kinetic_energy": "S 52%, Nb 48%", "motion": "stretches Nb–S"}, {"frequency_cm-1": 302, "symmetry": "Au", "relative_intensity": null, "raman_active": false, "kinetic_energy": "S 51%, Nb 48%", "motion": "stretches Nb–S"}, {"frequency_cm-1": 317, "symmetry": "B1g", "relative_intensity": null, "raman_active": true, "kinetic_energy": "S 61%, P 21%, Nb 17%", "motion": "bends P₂S₆ groups"}, {"frequency_cm-1": 318, "symmetry": "B1g", "relative_intensity": null, "raman_active": true, "kinetic_energy": "Nb 50%, S 43%", "motion": "stretches Nb–S"}, {"frequency_cm-1": 319, "symmetry": "B2g", "relative_intensity": null, "raman_active": true, "kinetic_energy": "Nb 61%, S 38%", "motion": "stretches Nb–S"}, {"frequency_cm-1": 322, "symmetry": "B2g", "relative_intensity": null, "raman_active": true, "kinetic_energy": "S 65%, P 24%", "motion": "bends P₂S₆ groups"}, {"frequency_cm-1": 324, "symmetry": "B3g", "relative_intensity": null, "raman_active": true, "kinetic_energy": "S 50%, Nb 45%", "motion": "stretches Nb–S"}, {"frequency_cm-1": 326, "symmetry": "Ag", "relative_intensity": null, "raman_active": true, "kinetic_energy": "S 63%, Nb 25%", "motion": "bends P₂S₆ groups"}, {"frequency_cm-1": 329, "symmetry": "Ag", "relative_intensity": null, "raman_active": true, "kinetic_energy": "S 53%, Nb 36%", "motion": "stretches Nb–S"}, {"frequency_cm-1": 332, "symmetry": "B1g", "relative_intensity": null, "raman_active": true, "kinetic_energy": "S 55%, Nb 43%", "motion": "stretches Nb–S"}, {"frequency_cm-1": 333, "symmetry": "B3g", "relative_intensity": null, "raman_active": true, "kinetic_energy": "S 65%, P 19%, Nb 16%", "motion": "bends P₂S₆ groups"}, {"frequency_cm-1": 335, "symmetry": "B2g", "relative_intensity": null, "raman_active": true, "kinetic_energy": "S 57%, Nb 39%", "motion": "stretches Nb–S"}, {"frequency_cm-1": 341, "symmetry": "B1u (∥ c)", "relative_intensity": 0, "raman_active": false, "kinetic_energy": "S 68%, Nb 31%", "motion": "stretches Nb–S"}, {"frequency_cm-1": 341, "symmetry": "B2u (∥ b)", "relative_intensity": 7, "raman_active": false, "kinetic_energy": "S 68%, Nb 31%", "motion": "stretches Nb–S"}, {"frequency_cm-1": 352, "symmetry": "B1u (∥ c)", "relative_intensity": 0, "raman_active": false, "kinetic_energy": "S 51%, Nb 48%", "motion": "stretches Nb–S"}, {"frequency_cm-1": 353, "symmetry": "B2u (∥ b)", "relative_intensity": 3, "raman_active": false, "kinetic_energy": "S 51%, Nb 49%", "motion": "stretches Nb–S"}, {"frequency_cm-1": 367, "symmetry": "B1g", "relative_intensity": null, "raman_active": true, "kinetic_energy": "P 50%, S 49%", "motion": "stretches P–S antisymmetrically"}, {"frequency_cm-1": 368, "symmetry": "B2g", "relative_intensity": null, "raman_active": true, "kinetic_energy": "P 50%, S 49%", "motion": "stretches P–S antisymmetrically"}, {"frequency_cm-1": 369, "symmetry": "B3g", "relative_intensity": null, "raman_active": true, "kinetic_energy": "P 50%, S 50%", "motion": "stretches P–S antisymmetrically"}, {"frequency_cm-1": 370, "symmetry": "Ag", "relative_intensity": null, "raman_active": true, "kinetic_energy": "P 50%, S 50%", "motion": "stretches P–S antisymmetrically"}, {"frequency_cm-1": 386, "symmetry": "B2u (∥ b)", "relative_intensity": 13, "raman_active": false, "kinetic_energy": "S 84%", "motion": "stretches P–S"}, {"frequency_cm-1": 387, "symmetry": "B1u (∥ c)", "relative_intensity": 0, "raman_active": false, "kinetic_energy": "S 85%", "motion": "stretches P–S"}, {"frequency_cm-1": 388, "symmetry": "Au", "relative_intensity": null, "raman_active": false, "kinetic_energy": "S 84%, P 15%", "motion": "stretches P–S"}, {"frequency_cm-1": 389, "symmetry": "B3u (∥ a)", "relative_intensity": 27, "raman_active": false, "kinetic_energy": "S 85%", "motion": "stretches P–S"}, {"frequency_cm-1": 431, "symmetry": "B3g", "relative_intensity": null, "raman_active": true, "kinetic_energy": "S 97%", "motion": "stretches P–S symmetrically"}, {"frequency_cm-1": 432, "symmetry": "B1g", "relative_intensity": null, "raman_active": true, "kinetic_energy": "S 97%", "motion": "stretches P–S symmetrically"}, {"frequency_cm-1": 432, "symmetry": "B2g", "relative_intensity": null, "raman_active": true, "kinetic_energy": "S 98%", "motion": "stretches P–S symmetrically"}, {"frequency_cm-1": 433, "symmetry": "Ag", "relative_intensity": null, "raman_active": true, "kinetic_energy": "S 98%", "motion": "stretches P–S symmetrically"}, {"frequency_cm-1": 539, "symmetry": "B2u (∥ b)", "relative_intensity": 22, "raman_active": false, "kinetic_energy": "S 50%, P 49%", "motion": "stretches P–S"}, {"frequency_cm-1": 540, "symmetry": "B1u (∥ c)", "relative_intensity": 3, "raman_active": false, "kinetic_energy": "P 57%, S 43%", "motion": "stretches P–S"}, {"frequency_cm-1": 541, "symmetry": "Au", "relative_intensity": null, "raman_active": false, "kinetic_energy": "P 51%, S 49%", "motion": "stretches P–S"}, {"frequency_cm-1": 545, "symmetry": "B3u (∥ a)", "relative_intensity": 20, "raman_active": false, "kinetic_energy": "P 57%, S 43%", "motion": "stretches P–S"}, {"frequency_cm-1": 555, "symmetry": "B1u (∥ c)", "relative_intensity": 0, "raman_active": false, "kinetic_energy": "P 52%, S 48%", "motion": "stretches P–S"}, {"frequency_cm-1": 560, "symmetry": "B2u (∥ b)", "relative_intensity": 47, "raman_active": false, "kinetic_energy": "P 58%, S 42%", "motion": "stretches P–S"}, {"frequency_cm-1": 564, "symmetry": "B3u (∥ a)", "relative_intensity": 100, "raman_active": false, "kinetic_energy": "P 55%, S 45%", "motion": "stretches P–S"}, {"frequency_cm-1": 570, "symmetry": "Au", "relative_intensity": null, "raman_active": false, "kinetic_energy": "P 59%, S 41%", "motion": "stretches P–S"}, {"frequency_cm-1": 577, "symmetry": "B2u (∥ b)", "relative_intensity": 1, "raman_active": false, "kinetic_energy": "S 98%", "motion": "stretches S–S"}, {"frequency_cm-1": 578, "symmetry": "B1u (∥ c)", "relative_intensity": 0, "raman_active": false, "kinetic_energy": "S 98%", "motion": "stretches S–S"}, {"frequency_cm-1": 584, "symmetry": "Ag", "relative_intensity": null, "raman_active": true, "kinetic_energy": "S 99%", "motion": "stretches S–S"}, {"frequency_cm-1": 586, "symmetry": "B3g", "relative_intensity": null, "raman_active": true, "kinetic_energy": "S 99%", "motion": "stretches S–S"}, {"frequency_cm-1": 610, "symmetry": "B2g", "relative_intensity": null, "raman_active": true, "kinetic_energy": "P 62%, S 38%", "motion": "stretches P–S"}, {"frequency_cm-1": 613, "symmetry": "Ag", "relative_intensity": null, "raman_active": true, "kinetic_energy": "P 60%, S 40%", "motion": "stretches P–S"}, {"frequency_cm-1": 614, "symmetry": "B1g", "relative_intensity": null, "raman_active": true, "kinetic_energy": "P 63%, S 37%", "motion": "stretches P–S symmetrically"}, {"frequency_cm-1": 618, "symmetry": "B3g", "relative_intensity": null, "raman_active": true, "kinetic_energy": "P 62%, S 38%", "motion": "stretches P–S"}, {"frequency_cm-1": 620, "symmetry": "B3u (∥ a)", "relative_intensity": 0, "raman_active": false, "kinetic_energy": "P 59%, S 41%", "motion": "stretches P–S antisymmetrically"}, {"frequency_cm-1": 626, "symmetry": "B1u (∥ c)", "relative_intensity": 20, "raman_active": false, "kinetic_energy": "P 58%, S 41%", "motion": "stretches P–S antisymmetrically"}, {"frequency_cm-1": 628, "symmetry": "Au", "relative_intensity": null, "raman_active": false, "kinetic_energy": "P 60%, S 40%", "motion": "stretches P–S antisymmetrically"}, {"frequency_cm-1": 629, "symmetry": "B3g", "relative_intensity": null, "raman_active": true, "kinetic_energy": "P 63%, S 37%", "motion": "stretches P–S"}, {"frequency_cm-1": 629, "symmetry": "Ag", "relative_intensity": null, "raman_active": true, "kinetic_energy": "P 63%, S 37%", "motion": "stretches P–S"}, {"frequency_cm-1": 632, "symmetry": "B1g", "relative_intensity": null, "raman_active": true, "kinetic_energy": "P 60%, S 39%", "motion": "stretches P–S"}, {"frequency_cm-1": 633, "symmetry": "B2u (∥ b)", "relative_intensity": 9, "raman_active": false, "kinetic_energy": "P 58%, S 41%", "motion": "stretches P–S antisymmetrically"}, {"frequency_cm-1": 638, "symmetry": "B2g", "relative_intensity": null, "raman_active": true, "kinetic_energy": "P 62%, S 38%", "motion": "stretches P–S"}]}, "structure": {"cell": {"a": 20.206, "b": 11.619, "c": 9.576}, "sites": [["Nb", "8d", 0.0705, 0, 0], ["P", "16g", 0.1889, 0.1862, 0.0162], ["S", "8f", 0, 0.014, 0.7845], ["S", "8f", 0, 0.143, 0.1253], ["S", "16g", 0.113, 0.1896, 0.8822], ["S", "16g", 0.1668, 0.0754, 0.1673], ["S", "16g", 0.2178, 0.1476, 0.5778]], "relaxed_in": "r²SCAN+rVV10", "starting_structure": "a measured one from the Crystallography Open Database"}, "ground_state": {"method": "r²SCAN+rVV10", "program": "dft", "energy_above_hull_meV_per_atom": 10, "magnetic_order": "none"}, "notes_on_the_results": {"notes": ["The Born charges, as means over directions and each element's atoms, are 1.53 for Nb, 2.64 for P and −0.85 for S. A line's dipole needn't follow from the mean Born charges, since their principal values run from 0.57 to 2.28 for Nb, from 0.95 to 5.35 for P and from −2.47 to 0.15 for S.", "The remaining notes are on the crystal's structure and ground state.", "The crystal lies 10 meV per atom above another structure of this formula, a measured one (COD 1536801) in space group P-4n2."]}, "run_times": {"this_property": ["r²SCAN+rVV10 finite-difference Γ-point phonons with their ground state (44 atoms, 16 k-points): 6.4 min on 16 vCPUs (AMD EPYC).", "r²SCAN DFPT permittivity and Born charges with their ground state (44 atoms, 16 k-points, further k-points of its own for the field's response): 50 s on 16 vCPUs (AMD EPYC).", "Together these used 1.9 vCPU-hours."]}}